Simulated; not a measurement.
{"formula": "C18H16Br2N4", "space_group": "P2_1/c", "property": "effective masses", "method": {"name": "r²SCAN+rVV10 without spin–orbit coupling or phonons, as the bare bands' conductivity masses, averaged over each edge's carriers at 300 K", "program": "The DFT code and BoltzTraP2 26.3.1"}, "notes": ["A carrier's mass is the harmonic mean over directions.", "The distance to the next band is the least at one k-point, among the states within 0.1 eV of the edge.", "Values are capped at 50 mₑ. A heavier mass is only rough, and the interpolation's noise can make it far too light.", "Coordinates of k are in the reciprocal axes of the conventional cell."], "caution": "The crystal's structure or ground state is in some doubt; see the notes after the results.", "structure": {"cell": {"a": 6.851, "b": 3.9, "c": 31.232, "beta": 99.48}, "sites": [["C", "4e", 0.0315, 0.0416, 0.3028], ["C", "4e", 0.0607, 0.2561, 0.8892], ["C", "4e", 0.1065, 0.5627, 0.1307], ["C", "4e", 0.1185, 0.4609, 0.174], ["C", "4e", 0.1946, 0.2772, 0.8235], ["C", "4e", 0.2126, 0.1769, 0.8667], ["C", "4e", 0.2451, 0.7368, 0.9839], ["C", "4e", 0.2658, 0.4783, 0.1073], ["C", "4e", 0.4152, 0.5523, 0.0101], ["H", "4e", 0.0228, -0.0373, 0.2694], ["H", "4e", 0.0682, 0.176, 0.9226], ["H", "4e", 0.1162, 0.5678, 0.9768], ["H", "4e", 0.2003, 0.549, 0.5025], ["H", "4e", 0.2461, 0.1827, 0.6897], ["H", "4e", 0.2856, 0.6783, 0.4535], ["H", "4e", 0.3408, 0.4645, 0.3825], ["H", "4e", 0.3915, 0.1683, 0.6243], ["N", "4e", 0.2603, 0.573, 0.0676], ["N", "4e", 0.4242, 0.0286, 0.5508], ["Br", "4e", 0.3951, 0.1524, 0.7911]], "relaxed_in": "r²SCAN+rVV10", "starting_structure": "a measured one from the Crystallography Open Database"}, "values": {"electron_mass_mₑ": 4.6, "electron_masses_by_direction_mₑ": {"at 2° from a": 2.6, "along b": 4.0, "at 2° from the normal to the ab plane": "over 50"}, "electron_density_of_states_mass_mₑ": 4.2, "effective_density_of_conduction_states_at_300_K_per_cm3": 2.1e+20, "conduction_bottom_at": "zone-boundary point k = (0.5, 0.5, 0)", "distance_to_the_next_conduction_band_eV": 0.0, "hole_mass_mₑ": 4.0, "hole_masses_by_direction_mₑ": {"at 34° from a": 2.0, "along b": 5.4, "at 31° from [101]": 16}, "hole_density_of_states_mass_mₑ": 3.7, "effective_density_of_valence_states_at_300_K_per_cm3": 1.8e+20, "valence_top_at": "Γ", "distance_to_the_next_valence_band_eV": 0.0}, "ground_state": {"method": "r²SCAN+rVV10", "program": "dft", "energy_above_hull_meV_per_atom": 326, "magnetic_order": "none"}, "notes_on_the_results": {"notes": ["Electrons, whose edge lies at the zone-boundary point k = (0.5, 0.5, 0): 2.65 mₑ at 2° from a, 3.97 along b and 56 at 2° from the normal to the ab plane, with a harmonic mean of 4.63. Their density-of-states mass, with all bands and valleys, is 4.17 mₑ. Two bands meet at the edge, to within 5 meV.", "The interpolation failed our checks on a uniform k-mesh of 64 points, so these masses are from one of 180, with any finer points near the band edges.", "The remaining notes are on the crystal's structure and ground state.", "Its volume ends 7% smaller than in the measured structure from which it began. The calculation leaves out thermal and zero-point expansion.", "In our tests on crystals of molecules, so narrow a gap in r²SCAN+rVV10 was typically 25 to 40% narrower than HSE06's, which may itself be too narrow."], "on_the_method": {"known_error": "We have no test on crystals of molecules or on bands as narrow as its electrons' and holes', whose masses depend strongly on the functional, and whose real carriers often hop as small polarons."}}, "run_times": {"this_property": ["r²SCAN+rVV10 single point with band energies, 14 runs (80 atoms, 18 k-points): from 9 s (bands at 1 k-point) to 2.0 min (bands at 703 k-points) on 16 vCPUs, summing to 12 min.", "BoltzTraP2, band interpolation and Boltzmann transport (80 atoms, 8 bands, 203 irreducible k-points): 6 s on 4 vCPUs (Intel Xeon).", "BoltzTraP2, band interpolation and Boltzmann transport (80 atoms, 8 bands, 1,282 irreducible k-points): 29 s on 32 vCPUs (AMD EPYC).", "Together these used 3.4 vCPU-hours."]}}